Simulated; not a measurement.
{"formula": "Mn2GeS4", "space_group": "Pnma", "property": "surface energy and band edges", "of": {"face": "(0 1 0)", "terminations": ["S, with Mn at 0.12 Å beneath it as cut", "MnGeS2, with S at 1.73 Å beneath it as cut"]}, "method": {"name": "r²SCAN on a slab, with HSE06 for the band edges that are marked so", "program": "dft", "known_error": "Magnets with a gap are untested, and on ten faces of other crystals ionisation energies were on average 0.8 eV too low in r²SCAN and 0.4 eV off in HSE06, and up to 1.7 and 1.1 too low."}, "notes": ["The slab was started in the crystal's magnetic order, and no other was tried at the face.", "The band edges are the crystal's own, and leave out the face's states in the gap, which either side may hold.", "The moments are sizes, for each element's outermost atoms, however deep those lie. Each is within a sphere whose radius is about 0.4 of its atom's shortest bond, so a change in that bond at the face changes the value by that alone.", "The cut breaks 10.4 Mn–S (2.57 to 2.67 Å) and 2.6 Ge–S (2.23 Å) bonds per nm², for the two new faces together.", "The slab's two sides differ, so its energy and stress are their means, and any pair of numbers is in the order of the terminations.", "The slab's atoms weren't shaken in DFT, so any distortion that orders the orbitals at the face may have been missed. In our tests with a U on six faces whose ions have a choice of orbitals, shaking lowered two surface energies, by 12 and 23%.", "The slab is bare and stoichiometric. A learned potential (PET-OMat) chose its cut and starting positions, from which r²SCAN relaxed it, with its middle held. A reconstruction may have been missed.", "The remaining notes are on the crystal's structure and ground state.", "r²SCAN can choose the wrong magnetic order, or give one to a crystal that really has none."], "caution": "The crystal's structure or ground state is in some doubt; see the notes after the results.", "structure": {"cell": {"a": 12.717, "b": 7.403, "c": 6.021}, "sites": [["Mn", "4a", 0, 0, 0], ["Mn", "4c", 0.2287, 0.25, 0.4933], ["Ge", "4c", 0.4105, 0.25, 0.9146], ["S", "4c", 0.0702, 0.25, 0.7426], ["S", "4c", 0.4073, 0.25, 0.2789], ["S", "8d", 0.1677, 0.5157, 0.2495]], "relaxed_in": "r²SCAN", "starting_structure": "a calculated one from the Materials Project", "slab": {"atoms": 84, "thickness_A": 22.2, "surface_cell": {"a": 6.02, "b": 12.72, "gamma": 90.0}}}, "values": {"mean_surface_energy_J_per_m2": 0.71, "ionisation_energy_eV": [5.67, 5.43], "electron_affinity_eV": [4.54, 4.31], "ionisation_energy_hse06_eV": [6.24, 5.86], "electron_affinity_hse06_eV": [4.08, 3.69], "empty_surface_states_below_conduction_bottom_eV": 0.7, "mean_tensile_surface_stress_averaged_over_directions_N_per_m": 0.5, "outer_atoms_move_out_from_slab_middle_A": [{"S": -0.12}, {"Mn": -0.62, "Ge": 0.17, "S": 0.07}], "moment_within_spheres_of_topmost_atoms_μB": [{"Mn": 3.4}, {"Mn": 4.18}], "their_moment_within_spheres_in_the_crystal_μB": [{"Mn": 4.34}, {"Mn": 4.31}]}, "ground_state": {"method": "r²SCAN", "program": "dft", "energy_above_hull_meV_per_atom": 0, "magnetic_order": "antiferromagnetic"}, "notes_on_the_results": {"notes": ["Another cut of this face gives 0.65 J/m².", "The remaining notes are on the crystal's structure and ground state.", "Without a U, the gap in r²SCAN of a compound with moments on an open d shell can be several times too narrow."]}, "run_times": {"this_property": ["The learned potential PET-OMat, first guess at the structure, which DFT may not use (28 atoms): 12 s on 4 vCPUs (AMD EPYC).", "The learned potential PET-OMat, screening and relaxations of candidate slabs, 4 runs: from 15 s (at most 96 atoms) to 4.1 min (at most 96 atoms, 12 faces) on 16 vCPUs, summing to 6.8 min.", "r²SCAN relaxation in a fixed cell, 8 runs (spin-polarised, cell with vacuum): from 27 s (28 atoms, 9 k-points, 5 steps) to 12 min (168 atoms, 4 k-points, 6 steps) on 16 vCPUs, summing to 34 min.", "r²SCAN single point, 16 runs (spin-polarised): from 14 s (28 atoms, 24 k-points) to 3.9 min (168 atoms, 4 k-points, cell with vacuum) on 16 vCPUs, summing to 25 min.", "r²SCAN single point (28 atoms, 4 k-points, spin-polarised, cell with vacuum): 35 s on 4 vCPUs (AMD EPYC).", "r²SCAN single point with band energies, 5 runs (spin-polarised): from 8 s (28 atoms, 18 k-points, bands at 1 k-point) to 10 min (168 atoms, 4 k-points, bands at 14 k-points, cell with vacuum) on 16 vCPUs (AMD EPYC), summing to 25 min.", "HSE06 single point with band energies (28 atoms, 18 k-points, bands at 3 k-points, spin-polarised): 33 s on 32 vCPUs (AMD EPYC).", "HSE06 single point, 3 runs (spin-polarised, cell with vacuum): from 55 s (28 atoms, 4 k-points) to 6.3 min (56 atoms, 6 k-points) on 16 vCPUs (AMD EPYC), summing to 13 min.", "HSE06 single point, out of memory (112 atoms, 4 k-points, spin-polarised, cell with vacuum): 27 s on 16 vCPUs (AMD EPYC).", "Together these used 28 vCPU-hours.", "These runs were for 4 cuts of its faces together."]}}